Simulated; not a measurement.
{"formula": "KTaH2Cl8", "space_group": "P-1", "property": "effective masses", "method": {"name": "r²SCAN+rVV10 without spin–orbit coupling or phonons, as the bare bands' conductivity masses, averaged over each edge's carriers at 300 K", "program": "The DFT code and BoltzTraP2 26.3.1"}, "notes": ["A carrier's mass is the harmonic mean over directions.", "The distance to the next band is the least at one k-point, among the states within 0.1 eV of the edge.", "Spin–orbit coupling on its heavy atoms can change the masses markedly.", "Coordinates of k are in the reciprocal axes of the conventional cell.", "The remaining notes are on the crystal's structure and ground state.", "The gap of a halide in r²SCAN+rVV10 is typically 25 to 35% too narrow, by our tests."], "caution": "Some of these results are doubtful; see the notes after them.", "values": {"electron_mass_mₑ": 5.2, "electron_masses_by_direction_mₑ": {"at 18° from [1−1−1]": 3.9, "at 11° from [111]": 5.5, "at 10° from [01−1]": 6.9}, "electron_mass_within_layers_mₑ": 5.2, "electron_density_of_states_mass_mₑ": 6.1, "effective_density_of_conduction_states_at_300_K_per_cm3": 3.8e+20, "conduction_bottom_at": "zone-boundary point k = (0.5, −0.5, 0)", "distance_to_the_next_conduction_band_eV": 0.04, "hole_mass_mₑ": 8.0, "hole_masses_by_direction_mₑ": {"at 23° from [1−10]": 4.2, "at 12° from [110]": 8.9, "at 19° from the normal to the ab plane": 39}, "hole_mass_within_layers_mₑ": 7.1, "hole_density_of_states_mass_mₑ": 18, "effective_density_of_valence_states_at_300_K_per_cm3": 2e+21, "valence_top_at": "Γ", "distance_to_the_next_valence_band_eV": 0.0}, "structure": {"cell": {"a": 6.2, "b": 6.429, "c": 8.65, "alpha": 116.26, "beta": 93.67, "gamma": 99.36}, "sites": [["K", "1a", 0, 0, 0], ["Ta", "1b", 0, 0, 0.5], ["H", "2i", 0.4515, 0.5225, 0.7937], ["Cl", "2i", 0.0564, 0.7104, 0.2268], ["Cl", "2i", 0.1559, 0.8026, 0.6368], ["Cl", "2i", 0.3524, 0.2306, 0.5306], ["Cl", "2i", 0.5013, 0.7214, 0.9384]], "relaxed_in": "r²SCAN+rVV10", "starting_structure": "a calculated one from the Alexandria database"}, "ground_state": {"method": "r²SCAN+rVV10", "program": "dft", "energy_above_hull_meV_per_atom": 20, "magnetic_order": "none"}, "notes_on_the_results": {"on_the_method": {"known_error": "We have no test on bands as narrow as its electrons' and holes', whose masses depend strongly on the functional, and whose real carriers often hop as small polarons."}}, "run_times": {"this_property": ["r²SCAN+rVV10 single point with band energies, 5 runs (12 atoms, 40 k-points): from 10 s (bands at 270 k-points) to 21 s (bands at 320 k-points) on 16 vCPUs (Intel Xeon), summing to 71 s.", "r²SCAN+rVV10 single point with band energies (12 atoms, 40 k-points, bands at 1 k-point): 15 s on 4 vCPUs (Intel Xeon).", "BoltzTraP2, band interpolation and Boltzmann transport (12 atoms, 9 bands, 631 irreducible k-points): 17 s on 4 vCPUs (Intel Xeon).", "Together these used 21 vCPU-minutes."]}}